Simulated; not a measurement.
{"formula": "Cu6Sn5", "space_group": "C2/c", "property": "the elastic constants, and the bulk, shear and Young's moduli, in HSE06", "method": {"name": "small strains in HSE06, starting from the crystal as relaxed in HSE06", "program": "dft", "run_in": "HSE06", "as_run": ["The DFT code strained the relaxed crystal in HSE06. Its stresses are corrected for a coarse k-mesh by runs of r²SCAN. r²SCAN has next to no gap there, so a second coarse mesh checks that correction."], "in_general": "The crystal is relaxed in HSE06, with D3 dispersion if its ground state is in HSE06+D3 or has layers, chains or molecules, and strained slightly along each independent direction, in its magnetic order. Each cell's atoms are relaxed on a coarse k-mesh, and r²SCAN's change of stress on a fine one corrects for that, except in magnetic, correlated or nearly gapless insulators. The moduli are Hill's means at 0 K. The DFT code relaxes the crystal and each strained cell's atoms, and gives the stresses. Our own scripts combine them and fit the constants.", "caveats": ["Those differ slightly, which adds to the error of any difference between the runs, and can by itself fail a check."]}, "structure": {"cell": {"a": 11.07, "b": 7.302, "c": 9.897, "beta": 98.85}, "sites": [["Cu", "4a", 0, 0, 0], ["Cu", "4e", 0, 0.1608, 0.25], ["Cu", "8f", 0.1007, 0.4734, 0.2023], ["Cu", "8f", 0.1938, 0.0044, 0.8908], ["Sn", "4e", 0, 0.8, 0.25], ["Sn", "8f", 0.109, 0.337, 0.4711], ["Sn", "8f", 0.215, 0.1541, 0.1429]], "relaxed_in": "HSE06", "starting_structure": "a measured one from the Crystallography Open Database"}, "values": {"bulk_modulus_in_HSE06_in_GPa": 84, "shear_modulus_in_HSE06_in_GPa": 43, "Young's_modulus_in_HSE06_in_GPa": 109}, "notes_on_the_results": {"notes": ["The DFT code strained the relaxed crystal in HSE06. Its stresses are corrected for a coarse k-mesh by runs of r²SCAN. r²SCAN has next to no gap there, so a second coarse mesh checks that correction.", "Elastic constants in GPa (atoms relaxed under strains of about 2%, x along a and y in the plane of a and b): C₁₁ = 150, C₁₂ = 55.1, C₁₃ = 50.1, C₂₂ = 147, C₂₃ = 57.6, C₃₃ = 137, C₄₄ = 36.9, C₅₅ = 45.4, C₆₆ = 42.1, C₁₅ = −7.5, C₂₅ = 5.2, C₃₅ = 3.1, C₄₆ = −0.7.", "A polycrystal, by Hill's mean: bulk modulus 84.3 GPa, shear modulus 42.6 GPa, Young's modulus 109 GPa, Poisson's ratio 0.28.", "With 18 k-points on the coarse mesh in place of 16, the bulk and shear moduli are 84.4 and 41.5 GPa, and single strains' stiffnesses move by up to 9%.", "Held at HSE06's lattice and not its own, and with its atoms relaxed, r²SCAN gives a bulk modulus of 85.6 GPa and a shear modulus of 39.6 GPa."], "on_the_method": {"caveats": ["With 18 k-points on the coarse mesh in place of 16, the bulk and shear moduli are 84.4 and 41.5 GPa, and single strains' stiffnesses move by up to 9%."]}}, "run_times": {"this_calculation": ["r²SCAN relaxation in a fixed cell for the elastic constants, 9 runs (22 atoms, 384 k-points): from 3.3 min (4 steps) to 9.9 min (5 steps) on 16 vCPUs, summing to 62 min.", "HSE06 relaxation in a fixed cell for the elastic constants, 8 runs (22 atoms, 16 k-points): from 5.8 min to 11 min (both of those: 5 steps) on 16 vCPUs (AMD EPYC), summing to 73 min.", "r²SCAN single point for the elastic constants, 16 runs (22 atoms): from 14 s to 24 s (both of those: 16 k-points) on 4 vCPUs (AMD EPYC), summing to 5.3 min.", "r²SCAN single point for the elastic constants, 8 runs (22 atoms, 384 k-points): 44 s to 2.8 min each on 16 vCPUs, summing to 10 min.", "HSE06 single point for the elastic constants, 8 runs (22 atoms, 18 k-points): 85 s to 5.9 min each on 16 vCPUs, summing to 22 min.", "Together these used 45 vCPU-hours."]}}